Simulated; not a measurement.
{"material": "KSbO₃/Sr₀.₅Pb₀.₅Hf₀.₂₅Sn₀.₇₅O₃ on KSbO₃(001)", "family": "junctions of perovskite oxides", "design": {"substrate": "KSbO3", "face": "001", "first": "KSbO3", "second": "Sr0.5Pb0.5Hf0.25Sn0.75O3"}, "method": "PAW at 520 eV. Each layer is relaxed in r²SCAN as a strained bulk crystal. Its band edges are those of a dielectric-dependent hybrid, which is PBE0 with its share of exact exchange set once to the inverse of the layer's electronic permittivity in r²SCAN. r²SCAN adds the shifts from a finer k-mesh and from spin–orbit coupling. The potentials at the atoms of an r²SCAN superlattice line up the two layers, whose middles are held while the interfaces relax, and the barriers are the mean of its two interfaces'.", "check_against_measurements": {"summary": "The barrier for holes was compared with five measured junctions (Schafranek et al., 2011; Treske et al., 2015; Baniecki et al., 2017; Kim et al., 2019; Hoffmann et al., 2026), which are too few for a verdict. Two of the five are photoemission values that their authors think 0.3 and 0.4 eV too small, and two more junctions were left out since laboratories disagree. Its mean error was 0.58 eV in a value, more than the measured values' mean size of 0.34 eV, and 0.43 eV in a change between two junctions, which beats predicting no change (0.73 eV) only through one of the five. Two barriers calculated as 1.1 eV were measured as 0.16 and 0.30 eV, and one calculated as −0.54 eV as 0.15 eV. HSE06, which hadn't been chosen beforehand, did better on the same five, with 0.37 eV in a value and 0.16 eV in a change. The barrier for electrons did worse than predicting no change, with a mean error of 1.2 eV on six junctions, whose values were derived from valence offsets and gaps, or from tunnelling fits that their authors call underestimates (Kim et al., 2017 and 2019; Cho et al., 2021). Alloys and the gaps are unchecked.", "properties": {"barrier for holes": {"bar": "missed, with too few cases, an error in a change of 0.43 eV, against a bar of 0.35 and 0.73 for predicting no change, and an error in a value of 0.58 eV, against a bar of 0.17", "least_change_taken_as_resolved": "0.75 eV"}}, "failed": {"barrier for electrons": "an error in a change of 0.83 eV, against a bar of 0.13 and 0.27 for predicting no change"}}, "no_result": "A layer has next to no gap in r²SCAN, so it has no permittivity to set the hybrid by.", "run_times": ["r²SCAN relaxation of a strained layer in the DFT code, 4 runs (20 atoms): 31 to 126 s each on 16 vCPUs (AMD EPYC, Intel Xeon).", "r²SCAN bands and permittivity of a strained layer in the DFT code, with no result: 6 s on 16 vCPUs (AMD EPYC).", "r²SCAN bands and permittivity of a strained layer in the DFT code (20 atoms): 259 s on 16 vCPUs (Intel Xeon).", "r²SCAN relaxation of the superlattice (120 atoms): 471 s on 16 vCPUs (Intel Xeon)."]}